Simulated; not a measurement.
{"fragment": "SiH3CH3", "formula": "SiCH6", "covered_by": "CH3*, 12 in the cell, or 7.8 a nm²", "face": "NbSi₂(10-12)", "about": "Part of a network of reactions for the thermal atomic layer deposition of NbSi2 on itself. The slab was cut from the crystal at rev-vdW-DF2's lattice (a = 4.810, c = 6.607 Å), and is 7.6 Å thick, with its lowest 52% of atoms held and Si outermost. In rev-vdW-DF2 it had the lowest surface energy, by only 1 to 3%, of 24 endings of 6 low-index faces that aren't polar, each in its smallest cell, at chemical potentials midway between those of the film's equilibria with its two neighbouring solids. In rev-vdW-DF2's tests of this slab with Cl, CO and an adatom, a finer k-mesh than the energies' moved an energy of adsorption by up to 0.006 eV (0.5%), a wider cell (where the site was the same) by 0.01 eV (1.0%), and more held layers by 0.03 eV (2.5%), where the percentages are of those energies' mean size.", "method": "Plane-wave PAW DFT in our DFT code. rev-vdW-DF2 made the structures and vibrations, from starts that learned potentials proposed, and r²SCAN+rVV10, optB88-vdW and RPBE are single points on those structures. optB88-vdW is close kin to rev-vdW-DF2, so their agreement shows little. RPBE has no dispersion, so it binds large fragments too weakly, to the slab and to each other. A star marks what is adsorbed. Energies are electronic, with no zero-point energy unless they say so. PET-MAD ran with D3 dispersion. The slab is Nb27Si60, with its lowest 45 atoms held, in a cell of 1.53 nm² by 27.5 Å, with a dipole correction. Its k-mesh is 2×2 shifted for structures and 3×3 shifted for energies, which are extrapolated from a Gaussian smearing of 0.2 eV. Each energy had a search for lower electronic states. rev-vdW-DF2's also tested for a magnet, and the other methods have spin only where it found one. In a bond or a structure the slab's atoms are marked (s) and the layer's (l), and z is from the slab's highest atom under the layer alone. Atoms count as bonded within 1.22 times the sum of their covalent radii plus 0.1 Å, and hollows of different stacking aren't told apart. Wavenumbers are with the slab held still, so by the reduced mass the stretch of a bond to one of its atoms is too low, by up to about half where that atom is much the lighter. The layer is held still too, so the stretch of a heavy atom's bond to one of its light atoms can be several times too low. The layer's copies are spectators, and whatever the equation names is added to them. Every structure has that same count, which stay whole on the slab but are arranged anew, and its energy is taken against the layer alone, as its own search arranged it, which needn't be the lowest way. What is added can squeeze the spectators into the rest of a small cell, which can cost more than on a wide face at this coverage. Only a metal atom that is added, bare or in a complex, may bond to spectators, and not if one of its ligands is their like. Any other bond to one counts as another species, and so as another step. Whether such a layer would form, or last at a process's temperature, isn't tested here.", "the_layer_alone_in_rev-vdW-DF2": {"copies_by_their_bonds": {"C to 1 Si": 6, "C to 1 Nb and 1 Si; H to 1 Nb": 5, "C to 1 Nb": 1}, "it_rebuilds_the_face": "It moves atoms of the slab by up to about 1.5 Å."}, "known_errors": ["Against 9 binding energies of H, O and small molecules on Ru, Rh and Ir, derived from measurements, the mean absolute error was 0.33 eV (29% of the mean size) in rev-vdW-DF2, 0.49 (43%) in r²SCAN+rVV10, 0.33 (29%) in optB88-vdW and 0.29 (25%) in RPBE. In rev-vdW-DF2, all of them were too strong. RPBE's error is mostly that of NH₃ and two alkanes, which it binds too weakly or not at all. In rev-vdW-DF2, 7 differences between them of over 0.2 eV (0.61 on average) were 25% off, and 100% had the right sign. So rev-vdW-DF2 missed our pass mark (0.2 eV and 25%, with differences under 50% off and 85% right in sign). Trends between faces are barely tested. No measured case had a halogen, a precursor or a large ligand, or was on Mo or a compound.", "That check is of clean faces. Among spectators only two values were checked, water's binding among O on Ru and CO's barrier to burning among O on Rh (with 0.44 of a layer, against the measured 0.5), and the mean absolute error was 0.18 eV (20% of the mean size) in rev-vdW-DF2, 0.33 (37%) in r²SCAN+rVV10, 0.18 (21%) in optB88-vdW and 0.27 (30%) in RPBE. These are too few for a pass.", "A lower arrangement may exist. A fragment that is no step's reactant has seldom had such a start.", "Of 161 random states and tops on covered faces, a search twice as long from another seed found one lower by over 0.1 eV for 29 (18%), by 1.12 eV at most, and only a higher one for 25. It found one for 1 of the 2 that had none.", "In 14 random cases with no spin in the narrower cells, VASP's r²SCAN+rVV10 gave the saddles' heights over their two ends within 0.008 eV of this program's on average (1.0% of their mean size), and 0.04 eV at worst."], "search": "The learned potential PET-MAD relaxed 112 starts, and then 80 changes to the lowest. The starts brought the free molecule down onto the layer or into a hole in it, or took its poses from the clean face, so a lower form may lie behind a barrier. Some were set aside, as one of the slab's atoms left its site (6 starts); it broke up (6 starts); two spectators came within bonding distance (2 starts). Another learned potential relaxed the lowest again. DFT relaxed 5 of the proposed structures.", "reaction": "SiH3CH3(g) → SiH3CH3*", "its_energy_eV": {"covered": {"rev-vdW-DF2": -0.25, "r²SCAN+rVV10": -0.23, "optB88-vdW": -0.39, "RPBE": 0.11, "range": "0.50 eV, 204% of their mean size (0.16 eV without RPBE)", "signs": "differ, but only by RPBE's"}, "clean": {"rev-vdW-DF2": -0.85, "r²SCAN+rVV10": -0.91, "optB88-vdW": -0.7, "RPBE": -0.1}}, "rise_from_the_clean_face_eV": {"rev-vdW-DF2": 0.6, "r²SCAN+rVV10": 0.68, "optB88-vdW": 0.31, "RPBE": 0.21, "range": "0.47 eV, 104% of their mean size (0.37 eV without RPBE)", "signs": "agree"}, "in_rev-vdW-DF2": {"bonded": "it lies clear of the slab", "bonded_on_the_clean_face": "Si to 2 Nb and 1 Si; H to 1 Nb (×2)", "bonds_to_the_slab_Å": "none, and the nearest contact is 3.60 Å", "own_bonds_Å": {"C1–H2": 1.1, "C1–H3": 1.1, "C1–H4": 1.1, "C1–Si5": 1.88, "Si5–H6": 1.49, "Si5–H7": 1.5, "Si5–H8": 1.5}, "bader_charge_e": -0.0, "bader_charges_e": {"C1": -0.71, "H2": 0.02, "H3": 0.02, "H4": 0.01, "Si5": 2.66, "H6": -0.66, "H7": -0.67, "H8": -0.67}, "work_function_eV": {"the_layer_alone": 3.68, "with_it": 3.72}, "wavenumbers_cm-1": "31 44 52 58 73 130 220 512 513 684 856 860 913 929 936 1242 1409 1411 2141 2144 2158 2947 3021 3024", "to_the_nearest_spectators_Å": ["H7–H(l) 2.35", "H3–H(l) 2.45", "H4–H(l) 2.49"], "structure_Å": "C1 0.00 0.00 3.37; H2 -0.41 0.66 4.14; H3 -0.23 0.44 2.39; H4 -0.53 -0.96 3.44; Si5 1.85 -0.22 3.59; H6 2.15 -0.91 4.88; H7 2.42 -1.05 2.47; H8 2.55 1.10 3.58; H(l) 1.28 -2.77 1.35; H(l) -2.17 1.62 1.46; H(l) -0.96 -1.83 1.14"}, "notes": ["SiH3CH3* is bound differently on the clean face (Si to 2 Nb and 1 Si; H to 1 Nb (×2)), so the two faces' values are of unlike states."], "notes_on_the_results": {"doubts": ["SiH3CH3*, with the layer, moves an atom of the slab by about 1.44 Å, so it doesn't simply lie on the face as that was cut."]}, "run_times": ["a search for a fragment's layers with the learned potential PET-MAD (167 atoms): 6,294 s on 16 vCPUs (AMD EPYC).", "anneals by molecular dynamics, and relaxations with a learned potential, and not DFT (135 atoms): 96 s on one shared H100.", "relaxations with a learned potential, and not DFT, 2 runs (135 to 143 atoms): 2 s each on one shared H100.", "rev-vdW-DF2 relaxation of a slab in our DFT code, 9 runs (135 to 143 atoms): 147 to 368 s each on 16 vCPUs (AMD EPYC).", "rev-vdW-DF2 single point on a slab in our DFT code, with a search for lower electronic states, 5 runs (135 to 143 atoms): 36 to 700 s each on 16 vCPUs (AMD EPYC, Intel Xeon).", "a search for a fragment's poses with the learned potential PET-MAD (95 atoms): 298 s on 16 vCPUs (Intel Xeon).", "a search for a fragment's poses among spectators with the learned potential PET-MAD (143 atoms): 2,988 s on 16 vCPUs (Intel Xeon).", "r²SCAN+rVV10 single point on a slab in our DFT code, with a search for lower electronic states, 3 runs (135 to 143 atoms): 166 to 340 s each on 16 vCPUs (AMD EPYC, Intel Xeon).", "optB88-vdW single point on a slab in our DFT code, with a search for lower electronic states, 3 runs (135 to 143 atoms): 72 to 197 s each on 16 vCPUs (AMD EPYC, Intel Xeon).", "RPBE single point on a slab in our DFT code, with a search for lower electronic states, 3 runs (135 to 143 atoms): 43 to 78 s each on 16 vCPUs (AMD EPYC, Intel Xeon).", "rev-vdW-DF2 force constants of an adsorbate by finite differences in our DFT code, 2 runs (143 atoms): 336 to 761 s each on 16 vCPUs (AMD EPYC, Intel Xeon).", "rev-vdW-DF2 relaxation with a molecule's height held in our DFT code, with the learned potential PET-MAD choosing the steps (143 atoms): 631 s on 16 vCPUs (Intel Xeon)."]}